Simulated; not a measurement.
{"formula": "Sc3SiN", "space_group": "P4/mbm", "property": "electric field gradients and quadrupole couplings", "method": {"name": "r²SCAN", "program": "dft", "known_error": "In our tests on 74 crystals, none a known magnet or with a U, 83 quadrupole couplings lay typically 10% from the measured ones, but small ones can be far off, and in four salts with nearly degenerate d orbitals Fe's Mössbauer splittings were mostly 1.6 to 3 times too large."}, "notes": ["The gradients are for atoms at rest. Vzz is the tensor's principal value of largest size. A coupling is the size of eQVzz/h, for the isotope's tabulated quadrupole moment Q (Stone, IAEA, INDC(NDS)-0833, 2021). A site's number counts its element's sites in the structure's order.", "The gradients are those of the magnetic state, whose order, uneven filling of the orbitals or slight distortion can give a site a gradient or an asymmetry that the structure's symmetry forbids. Where it makes a site's atoms differ, the largest is given. An NQR line leaves out the hyperfine field of that order, which would split it."], "caution": "Some of these results are doubtful; see the notes after them.", "structure": {"cell": {"a": 6.074, "c": 4.424}, "sites": [["Sc", "2a", 0, 0, 0], ["Sc", "4h", 0.2018, 0.7018, 0.5], ["Si", "2d", 0, 0.5, 0], ["N", "2b", 0, 0, 0.5]], "relaxed_in": "r²SCAN", "starting_structure": "a calculated one, made by putting other elements into a structure from the Materials Project or the Crystallography Open Database and relaxing it with the learned potential PET-OMat"}, "values": {"sites": {"Sc1": {"Vzz_1e21_V_per_m2": -7.99, "asymmetry": 0.0, "Vzz_axis": "along c (towards a neighbouring N)", "isotope": "45Sc", "quadrupole_coupling_size_MHz": 42.5, "highest_NQR_line_MHz": 9.11}, "Sc2": {"Vzz_1e21_V_per_m2": -7.38, "asymmetry": 0.28, "Vzz_axis": "at right angles to c (towards a neighbouring N)", "isotope": "45Sc", "quadrupole_coupling_size_MHz": 39.2, "highest_NQR_line_MHz": 8.34}, "Si": {"Vzz_1e21_V_per_m2": 2.87, "asymmetry": 0.21}, "N": {"Vzz_1e21_V_per_m2": 0.63, "asymmetry": 0.0, "isotope": "14N", "quadrupole_coupling_size_MHz": 0.31, "highest_NQR_line_MHz": 0.233}}}, "ground_state": {"method": "r²SCAN", "program": "dft", "energy_above_hull_meV_per_atom": 66, "magnetic_order": "ferromagnetic"}, "notes_on_the_results": {"notes": ["At Si and N, a coarser mesh of k-points may change the gradient by up to a quarter, or by 0.04 × 10²¹ V/m² where it is small.", "The remaining notes are on the crystal's structure and ground state.", "DFT often gives a metal weak moments that the real one lacks, so this one's may not be real."]}, "run_times": {"this_property": ["r²SCAN single point with electric field gradients, 2 runs (10 atoms, spin-polarised): 22 s (1,152 k-points) and 35 s (2,420 k-points) on 16 vCPUs (AMD EPYC)."]}}